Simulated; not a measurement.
{"formula": "GaS", "space_group": "P6_3/mmc", "property": "the electronic and static permittivities, Born charges and optical vibrations at Γ", "method": {"name": "the dielectric response, starting from the crystal as relaxed in r²SCAN", "program": "our DFT code", "run_in": "r²SCAN", "as_run": ["Our DFT code calculated the response to a field and the vibrations at Γ by perturbation theory in r²SCAN, for the relaxed crystal. The k-mesh may be coarse for the vibrations. It wasn't refined further, since a small error in their forces would change the static permittivity by under 4%."], "by_quantity": ["birefringence: r²SCAN, of the electrons alone, at long wavelengths; in size", "refractive index: r²SCAN, of the electrons alone, at long wavelengths"], "in_general": "Perturbation theory gives the electronic permittivity and, except in most magnets, the Born charges. Where it can't take the ground state's functional, another stands in. Harmonic vibrations give the ions' part. Against measurements, r²SCAN's electronic permittivity was typically 5% off (HSE06's 2%), at worst 31% high or 66% low, and the top frequency 3%. Across 120 crystals, r²SCAN's static permittivity was typically 4% off below 20, and 21% above. Our DFT code gives the electrons' response and force constants. A repeat uses VASP. Our own scripts take slopes where runs give only forces or Berry phases, impose symmetry and sum rules, find the modes, and apply Gonze and Lee's formulas."}, "notes": ["Our DFT code calculated the response to a field and the vibrations at Γ by perturbation theory in r²SCAN, for the relaxed crystal. The k-mesh may be coarse for the vibrations. It wasn't refined further, since a small error in their forces would change the static permittivity by under 4%."], "caution": "Some of these results are doubtful; see the notes after them.", "structure": {"cell": {"a": 3.594, "c": 16.127}, "sites": [["Ga", "4f", "1/3", "2/3", 0.1742], ["S", "4f", "1/3", "2/3", 0.6081]], "relaxed_in": "r²SCAN", "starting_structure": "a measured one from the Crystallography Open Database"}, "values": {"electronic_permittivity": 5.55, "static_permittivity": 7.7, "refractive_index": 2.355, "birefringence": 0.408, "lowest_optical_vibration_at_Γ_in_cm⁻¹": 16, "highest_vibration_at_Γ_without_the_longitudinal_shift_in_cm⁻¹": 362, "highest_vibration_at_Γ_with_the_longitudinal_shift_in_cm⁻¹": 362}, "notes_on_the_results": {"notes": ["Electronic permittivity ε∞, with the ions held: 6.17 in the plane of a and b and 4.31 along c, with a mean of 5.55. Well below the gap and above the vibrations, the mean gives a refractive index of 2.355, and the birefringence is 0.408, with the lower index for a field along c.", "Born charges in e, as means over directions: Ga +1.81 (principal values +0.88, +2.27 and +2.27), S −1.81 (principal values −2.27, −2.27 and −0.88).", "Static permittivity, with the ions free and the cell held: 9.16 in the plane of a and b and 4.67 along c, with a mean of 7.67. Of the 2.12 that the ions add to the mean, 2.00 comes from the vibration at 292 cm⁻¹ (kinetic energy 69% S and 31% Ga). The polar vibrations' mean frequency, weighted by what each adds and taken over inverse squares, is 294 cm⁻¹.", "Optical vibrations at Γ, without the longitudinal shift, in cm⁻¹: 16 (×2), 28, 73 (×2), 75 (×2), 180, 183, 287 (×2), 288 (×2), 292* (×2), 293 (×2), 322*, 337, 361, 362. Those marked * are infrared-active. The lowest one's kinetic energy is 69% Ga and 31% S, and the highest one's 53% Ga and 47% S. With the field that a long polar wave brings, the polar vibrations reach 356 cm⁻¹ at most, so the highest frequency is still the 362 of one that isn't polar.", "The lowest frequency is too near zero to tell whether the crystal would distort, since for such a vibration a real one under 20 cm⁻¹ can't be told from an imaginary one."], "on_the_method": {"caveats": ["The lowest frequency is too near zero to tell whether the crystal would distort, since for such a vibration a real one under 20 cm⁻¹ can't be told from an imaginary one."]}}, "run_times": {"this_calculation": ["Our DFT code, r²SCAN DFPT Γ-point phonons, permittivity and Born charges with their ground state (8 atoms, 128 k-points, 128-point k-mesh for the field's response in a reduced basis): 59 s on 16 vCPUs (Intel Xeon)."]}}